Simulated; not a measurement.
{"material": "amorphous SiO₂/largely crystalline HfO₂ with an oxide layer of 75% Pr and 25% Sc", "family": "dipole layers between amorphous silica and largely crystalline hafnia", "design": {"dopant": "Pr", "codopant": "Sc", "share": 25}, "added_cations_1e14_per_cm2": {"Pr": 5.44, "Sc": 1.81}, "method": "Learned potentials made this structure. NEP89 quenched the two films, and PET-MAD relaxed them, and then, with every mass set to 25 u, melted the middle of the stack at 5000 K, held it at 3200 K for 4.5 ps, cooled it to 1400 K in 9 ps and then to 100 K, and relaxed it. r²SCAN in our DFT code at 500 eV (PAW, Γ point, dipole correction) then relaxed it for up to 12 steps, towards 0.12 eV/Å. Atoms tagged 0 stayed where the potentials put them, and those tagged 2 moved as one body. The undoped stacks' and crystalline oxides' values were calculated beforehand in our DFT code, with the same PAW files. A threshold shift is the vacuum step of a blank, which is the same stack with a layer of HfO₂, less this stack's. The learned potential is poor for open 4f shells, so it melted La in place of Pr, and only the DFT relaxation tells the two apart. There Pr is trivalent, with its 4f electrons held in the core, so their levels are left out of the gap.", "check_against_measurements": "This method missed its check: for six elements, differences between mean shifts were 0.32 V off, where 0.25 was allowed and predicting no change gives 0.44. That supports a large change's direction, and not its size. The other quantities are unchecked. No measured shift was compared for Pr. Measured with Sc alone, in other stacks: −0.05 V for a whole film of its oxide, with fixed charge taken out (Adachi et al., ECS Transactions 11(4), 157, 2007).", "limits": "There is no silicon channel, gate metal or fixed charge, and the layer was put at the interface by hand. The potentials have no explicit long-range electrostatics. PET-MAD's energies favour large dipoles more than r²SCAN's do, so it probably exaggerates differences between layers. The slab's free faces can set its gap. The melt's height is fixed by an assumed volume for each oxide, which the added thickness mostly repeats.", "note": "This is one small glass. Its step scatters from glass to glass by 0.6 to 1.2 V, depending on the layer, so only the mean of many is a prediction. A state's shares are as our DFT code divides it among the atoms, and another division would give other shares.", "caution": "Some of these results are doubtful; see the notes after them.", "zero_of_the_shifts": "The blank only adds HfO₂ to HfO₂, which should shift nothing, yet its vacuum step lies 0.26 ± 0.05 V from that of the stack with no layer, for an unknown cause. So the zero of these shifts is unsure by about that much, and those from the blank were mostly more negative than the measured ones.", "threshold_shift_of_all_cells_V": {"mean": -0.651, "standard_error": 0.072, "cells": 128, "mean_from_the_stack_with_no_layer": -0.387}, "r2SCAN": {"vacuum_step_hafnia_less_silica_eV": -1.409, "slab_gap_eV": 4.239, "highest_filled_state_shares": {"O": 0.95, "Si": 0.01, "Hf": 0.01, "Sc": 0.0, "Pr": 0.02}, "lowest_empty_state_shares": {"O": 0.38, "Si": 0.0, "Hf": 0.56, "Sc": 0.05, "Pr": 0.0}, "threshold_shift_V": -0.236, "largest_force_left_eV_per_angstrom": 0.635, "dopants": {"Pr": {"effective_coordination_number": 5.09, "oxygen_bond_angstrom": 2.382, "share_of_its_oxygens_on_Si": 0.67, "share_of_its_oxygens_on_Hf": 0.38}, "Sc": {"effective_coordination_number": 4.83, "oxygen_bond_angstrom": 2.093, "share_of_its_oxygens_on_Si": 0.4, "share_of_its_oxygens_on_Hf": 0.7}}, "Si_O_Si_bridges": 41, "oxygens_on_one_Si": 14, "O_O_bonds": 0}, "structure_from_the_learned_potentials": {"cell_angstrom": [10.5, 10.5, 29.0], "elements": "O Si Si O O Si Si O O Si O O Si O O O O O Si O O O O O O O O O Si O O Si O O O Si Si O O O Si O O O Si O O Si O O Si Si Si O Si O O O O Si O O Si Si Si O Si Si O O O O O O Hf O Hf Hf O O O O Hf Hf O Hf O O O O O O Hf Hf O O Hf Hf O O Hf O O Hf Hf O O O O Hf Hf O O Hf O O Hf O O O O O Hf O O Hf O Hf O Hf O O O O Hf O O O Hf O O O O Hf Sc O O Pr Pr O O O O Pr Pr O O Sc O O O Pr O Pr", "tags": "01110100000101101000111101010101000000001111011110100011100101011101100111221122212122111222121122112212222111121121112212121211122222121122112111111111111111111111", "positions_angstrom": [[0.079, 10.281, 7.624], [3.681, 1.505, 14.766], [6.955, 5.446, 11.001], [1.013, 3.63, 9.777], [1.404, 2.57, 7.42], [6.406, 2.93, 9.04], [5.028, 10.358, 6.988], [2.867, 2.865, 5.31], [10.083, 4.404, 7.644], [9.795, 4.608, 6.032], [2.537, 8.238, 8.392], [4.884, 2.286, 9.201], [1.362, 2.436, 5.799], [0.909, 6.689, 10.163], [4.64, 0.414, 11.069], [9.0, 10.304, 5.465], [7.318, 6.833, 10.173], [5.268, 10.115, 8.568], [1.043, 3.939, 8.22], [8.203, 4.44, 5.681], [8.711, 9.109, 9.198], [5.471, 5.633, 11.692], [10.293, 10.24, 12.317], [1.112, 7.835, 12.612], [4.459, 1.349, 6.685], [9.318, 7.702, 11.472], [0.972, 0.906, 5.408], [3.348, 7.12, 11.391], [0.024, 10.211, 5.987], [8.211, 2.688, 15.163], [4.045, 9.175, 6.455], [3.284, 0.3, 11.953], [6.815, 3.069, 7.464], [0.403, 8.743, 5.465], [2.076, 5.134, 7.825], [9.358, 0.05, 8.676], [3.682, 5.298, 8.047], [0.218, 3.483, 5.272], [10.279, 6.094, 5.582], [7.656, 1.917, 5.346], [3.934, 5.625, 11.18], [3.226, 7.172, 14.097], [7.864, 5.006, 12.215], [0.835, 9.179, 9.979], [0.621, 7.326, 6.206], [3.976, 5.294, 9.614], [3.078, 2.983, 15.006], [5.395, 0.805, 9.704], [7.225, 9.352, 11.271], [2.228, 7.192, 5.995], [0.191, 6.847, 11.637], [4.264, 2.882, 6.156], [7.805, 0.562, 6.21], [8.265, 0.832, 7.755], [0.528, 10.434, 10.92], [1.954, 0.737, 11.097], [6.801, 4.239, 9.859], [6.435, 10.212, 6.206], [4.238, 3.925, 7.414], [2.748, 7.809, 12.735], [4.31, 6.599, 7.294], [3.209, 4.596, 12.179], [3.308, 7.849, 7.004], [9.746, 2.43, 14.716], [1.107, 7.866, 9.064], [9.925, 0.826, 10.011], [7.058, 3.302, 5.893], [8.093, 8.252, 10.505], [3.216, 9.362, 12.629], [5.545, 3.432, 5.277], [0.199, 7.421, 7.79], [6.929, 1.502, 9.906], [9.81, 7.399, 19.993], [2.112, 4.258, 17.047], [4.32, 3.95, 22.202], [0.438, 3.953, 23.677], [5.884, 9.234, 19.608], [3.297, 7.618, 18.174], [5.736, 5.705, 21.72], [3.206, 5.7, 21.914], [2.88, 0.449, 23.725], [0.156, 3.717, 15.271], [6.984, 2.199, 23.303], [0.737, 5.691, 19.71], [8.457, 5.7, 21.915], [6.985, 9.198, 23.303], [1.883, 7.303, 19.595], [2.254, 1.892, 18.393], [1.948, 4.063, 19.724], [8.129, 7.448, 23.727], [5.689, 3.953, 23.675], [5.733, 2.203, 21.717], [3.555, 3.773, 18.374], [1.735, 9.197, 23.304], [4.699, 2.23, 17.543], [7.364, 0.312, 16.542], [1.735, 5.699, 23.305], [4.321, 7.45, 22.204], [10.112, 6.774, 15.098], [10.256, 5.718, 17.95], [1.734, 2.199, 23.303], [0.439, 0.453, 23.676], [4.604, 4.111, 20.06], [9.572, 3.95, 22.203], [9.571, 7.451, 22.203], [0.438, 7.454, 23.679], [0.484, 2.204, 21.719], [9.74, 9.192, 17.962], [8.005, 5.452, 16.992], [8.599, 7.259, 17.809], [5.749, 5.766, 19.628], [3.207, 9.199, 21.915], [8.097, 8.115, 16.161], [8.645, 4.048, 18.259], [8.13, 0.448, 23.725], [9.891, 3.951, 20.031], [6.446, 2.244, 16.2], [4.473, 0.22, 19.872], [2.879, 7.447, 23.727], [3.206, 2.202, 21.914], [7.514, 2.444, 17.957], [8.456, 9.2, 21.915], [3.66, 0.425, 18.003], [2.881, 3.949, 23.728], [4.349, 5.734, 18.054], [9.57, 0.451, 22.202], [7.457, 10.369, 19.383], [8.611, 0.593, 18.012], [10.273, 0.472, 19.941], [4.32, 0.45, 22.202], [5.688, 0.454, 23.675], [0.486, 5.704, 21.72], [8.457, 2.201, 21.913], [5.688, 7.453, 23.678], [0.52, 9.059, 19.531], [0.485, 9.203, 21.719], [4.755, 9.123, 17.735], [8.073, 9.81, 13.958], [6.985, 5.699, 23.304], [5.735, 9.203, 21.72], [6.944, 7.505, 18.92], [7.424, 4.804, 19.529], [8.131, 3.949, 23.727], [0.695, 2.347, 19.641], [0.87, 5.701, 16.143], [0.115, 5.435, 12.345], [2.901, 0.654, 15.956], [10.057, 9.059, 14.632], [6.307, 8.981, 15.15], [10.077, 2.326, 17.971], [4.6, 7.53, 20.057], [3.272, 1.33, 13.183], [5.991, 3.983, 15.406], [8.051, 5.428, 14.519], [1.12, 3.474, 11.961], [2.153, 7.097, 16.733], [6.192, 6.735, 14.51], [1.493, 2.422, 16.319], [9.775, 2.37, 13.1], [10.499, 1.149, 15.418], [5.257, 1.12, 14.898], [8.108, 0.731, 12.214], [2.2, 9.544, 18.48], [4.424, 5.221, 14.389]]}, "structure_after_r2SCAN": {"cell_angstrom": [10.5, 10.5, 29.0], "elements": "O Si Si O O Si Si O O Si O O Si O O O O O Si O O O O O O O O O Si O O Si O O O Si Si O O O Si O O O Si O O Si O O Si Si Si O Si O O O O Si O O Si Si Si O Si Si O O O O O O Hf O Hf Hf O O O O Hf Hf O Hf O O O O O O Hf Hf O O Hf Hf O O Hf O O Hf Hf O O O O Hf Hf O O Hf O O Hf O O O O O Hf O O Hf O Hf O Hf O O O O Hf O O O Hf O O O O Hf Sc O O Pr Pr O O O O Pr Pr O O Sc O O O Pr O Pr", "tags": "01110100000101101000111101010101000000001111011110100011100101011101100111221122212122111222121122112212222111121121112212121211122222121122112111111111111111111111", "positions_angstrom": [[0.079, 10.281, 7.624], [4.309, 1.963, 14.529], [7.003, 5.554, 10.934], [1.002, 3.671, 9.781], [1.404, 2.57, 7.42], [6.377, 2.983, 9.03], [5.028, 10.358, 6.988], [2.867, 2.865, 5.31], [10.083, 4.404, 7.644], [9.795, 4.608, 6.032], [2.537, 8.238, 8.392], [4.888, 2.275, 9.225], [1.362, 2.436, 5.799], [0.832, 6.8, 10.229], [4.736, 0.346, 11.055], [9.0, 10.304, 5.465], [7.36, 6.958, 10.141], [5.268, 10.115, 8.568], [1.043, 3.939, 8.22], [8.203, 4.44, 5.681], [8.758, 9.113, 9.171], [5.53, 5.842, 11.631], [10.38, 10.436, 12.223], [1.138, 8.16, 12.506], [4.459, 1.349, 6.685], [9.239, 7.924, 11.556], [0.972, 0.906, 5.408], [3.429, 7.348, 11.399], [0.024, 10.211, 5.987], [8.889, 3.603, 15.044], [4.045, 9.175, 6.455], [3.428, 0.385, 11.987], [6.815, 3.069, 7.464], [0.403, 8.743, 5.465], [2.076, 5.134, 7.825], [9.358, 0.05, 8.676], [3.682, 5.298, 8.047], [0.218, 3.483, 5.272], [10.279, 6.094, 5.582], [7.656, 1.917, 5.346], [3.985, 5.842, 11.134], [2.993, 7.142, 14.036], [7.898, 5.08, 12.141], [0.873, 9.27, 9.93], [0.621, 7.326, 6.206], [3.98, 5.408, 9.604], [3.836, 3.484, 14.647], [5.466, 0.793, 9.706], [7.215, 9.606, 11.133], [2.228, 7.192, 5.995], [0.139, 7.136, 11.69], [4.264, 2.882, 6.156], [7.805, 0.562, 6.21], [8.265, 0.832, 7.755], [0.648, 10.558, 10.85], [2.102, 0.769, 11.11], [6.748, 4.334, 9.812], [6.435, 10.212, 6.206], [4.238, 3.925, 7.414], [2.733, 7.987, 12.718], [4.31, 6.599, 7.294], [3.272, 4.856, 12.159], [3.308, 7.849, 7.004], [10.249, 2.86, 14.569], [1.091, 7.919, 9.055], [9.989, 0.9, 9.938], [7.058, 3.302, 5.893], [8.05, 8.414, 10.506], [3.298, 9.505, 12.811], [5.545, 3.432, 5.277], [0.199, 7.421, 7.79], [6.971, 1.587, 9.868], [10.619, 8.182, 19.645], [2.998, 5.045, 16.493], [5.194, 4.748, 21.858], [1.312, 4.751, 23.333], [6.831, 9.989, 19.267], [4.124, 8.437, 18.02], [6.61, 6.503, 21.376], [4.08, 6.498, 21.57], [3.754, 1.247, 23.381], [1.0, 3.947, 14.667], [7.858, 2.997, 22.959], [1.492, 6.52, 19.36], [9.331, 6.498, 21.571], [7.859, 9.996, 22.959], [2.682, 8.112, 19.378], [3.091, 2.725, 18.109], [2.744, 4.932, 19.261], [9.003, 8.246, 23.383], [6.563, 4.751, 23.331], [6.607, 3.001, 21.373], [4.367, 4.624, 18.031], [2.609, 9.996, 22.96], [5.487, 2.994, 17.278], [8.06, 1.036, 16.219], [2.609, 6.497, 22.961], [5.195, 8.248, 21.86], [10.58, 7.615, 15.378], [11.009, 6.37, 17.625], [2.608, 2.997, 22.959], [1.313, 1.251, 23.332], [5.416, 4.902, 19.704], [10.446, 4.748, 21.859], [10.445, 8.25, 21.859], [1.312, 8.252, 23.335], [1.358, 3.002, 21.375], [10.566, 9.888, 17.489], [8.624, 6.127, 16.746], [9.449, 7.938, 17.315], [6.634, 6.545, 19.282], [4.081, 9.997, 21.571], [8.452, 8.815, 15.908], [9.418, 4.777, 17.972], [9.004, 1.247, 23.381], [10.718, 4.737, 19.727], [7.115, 2.891, 15.968], [5.387, 0.996, 19.587], [3.753, 8.245, 23.383], [4.08, 3.0, 21.57], [8.334, 3.132, 17.642], [9.33, 9.998, 21.571], [4.468, 1.214, 17.818], [3.755, 4.747, 23.384], [5.151, 6.559, 17.742], [10.444, 1.249, 21.858], [8.396, 11.059, 18.961], [9.481, 1.371, 17.518], [11.097, 1.272, 19.545], [5.194, 1.249, 21.858], [6.562, 1.252, 23.332], [1.36, 6.502, 21.376], [9.331, 2.999, 21.569], [6.562, 8.251, 23.334], [1.277, 9.85, 19.158], [1.359, 10.001, 21.375], [5.574, 9.915, 17.429], [8.172, 10.396, 13.735], [7.859, 6.497, 22.96], [6.609, 10.001, 21.376], [7.819, 8.22, 18.622], [8.216, 5.437, 19.307], [9.005, 4.747, 23.383], [1.514, 3.166, 19.301], [1.789, 6.664, 15.764], [0.023, 5.822, 12.577], [3.556, 1.285, 15.818], [10.193, 9.83, 14.588], [6.565, 9.557, 15.023], [10.956, 3.205, 17.599], [5.456, 8.313, 19.742], [3.638, 1.497, 13.106], [6.578, 4.63, 15.174], [8.398, 6.036, 14.328], [1.165, 3.924, 11.972], [2.897, 7.986, 16.618], [6.45, 7.35, 14.254], [2.277, 3.19, 16.033], [10.096, 2.467, 13.001], [10.694, 1.578, 15.511], [5.901, 1.672, 14.624], [8.312, 1.105, 11.944], [3.037, 10.362, 18.316], [4.858, 5.63, 14.145]]}, "notes_on_the_results": {"known_limit": "Where our DFT code holds a lanthanide's 4f shell in the core, it uses pslibrary's PAW files with an added f projector. That projector was set by agreement with VASP, so a repeat in VASP isn't wholly independent. "}, "run_times": ["melt and quench of 2 cells with the learned potential PET-MAD, 64 runs (164 atoms): 2,229 to 6,141 s each on 4 vCPUs (AMD EPYC, Intel Xeon).", "r²SCAN relaxation in our DFT code, 128 runs (164 atoms): 141 to 1,591 s each on 16 vCPUs (AMD EPYC, Intel Xeon).", "HSE06 single point in our DFT code, 4 runs (164 atoms): 401 to 1,098 s each on 16 vCPUs (AMD EPYC, Intel Xeon)."]}